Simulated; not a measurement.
{"formula": "BaNb2O6", "space_group": "Pbam", "property": "orbital make-up of the electronic states", "method": {"name": "r²SCAN, with Löwdin's projections of the states", "program": "our DFT code", "known_error": "In our tests on 61 crystals, our DFT code and VASP agreed within 0.05 eV on a centre and 1 point on a share nine times in ten, but another choice of orbitals often changes a share by 10 to 60% of itself, and typically moves a centre by 0.1 eV, or by 0.3 for an early metal's d and 0.7 for a metal's p."}, "notes": ["Our DFT code projects the states on free atoms' orbitals, made orthogonal by Löwdin's method, and our own script averages over energy, so counts and shares are approximate.", "A shell's centre is the mean energy of the middle 80% of its filled states, over all its element's atoms, and its marks are the means around their 10% and 90% points. Its count includes its share of the bonds, so a formally empty shell has one too.", "What a shell has below the lowest energy that is counted, as in the 2s bands of N, O and F, is left out, so its count can be short.", "Energies are from the valence-band top, and states are counted down to −12 eV, or −17 for Ba 5p. A shell may have gaps between its marks, so its centre is a mean and needn't be a level. Weight in a distant band can pull a mark far out, and the centre too.", "The shares of the highest filled and the lowest empty state are means over any states that are degenerate with them. Those within 0.3 eV can differ, since a flatter band nearby can outweigh that state.", "The rest of the states lies in shells that aren't named, such as most elements' outer s, or in no orbital, as between the atoms. Most metals' empty p shells aren't projected on, so their neighbours' counts and shares take in part of that weight.", "The empty d shell of Ba is projected on for the shares, and not for the counts.", "The d shell of Ba is wide enough to take in part of the neighbours' states, so its weight in the filled states can be too high.", "These states are calculated without spin–orbit coupling, which would split Ba 5p.", "The remaining notes are on the crystal's structure and ground state.", "A measured crystal that otherwise matches it is reported with a distortion to a lower symmetry, which the calculated one lacks.", "In a wide-gap oxide of Ti, V, Nb, Ta, Mo or W, the gap in r²SCAN is typically 0 to 15% below the measured edge of absorption, by our tests."], "values": {"filled_shells": {"Ba 5p": {"electrons_per_atom": 5.9, "centre_eV": -10.35, "lower_mark_eV": -10.5, "upper_mark_eV": -9.1}, "Nb 4d": {"electrons_per_atom": 2.5, "centre_eV": -3.69, "lower_mark_eV": -4.9, "upper_mark_eV": -2.0}, "O 2p": {"electrons_per_atom": 4.9, "centre_eV": -2.29, "lower_mark_eV": -4.5, "upper_mark_eV": -0.7}}, "shares_within_0.3_eV_of_the_valence_band_top_percent": {"O 2p": 97, "Ba 5d": 1, "the rest": 1}, "shares_within_0.3_eV_of_the_conduction_band_bottom_percent": {"Nb 4d": 85, "O 2p": 12, "Ba 5d": 1, "the rest": 2}, "shares_of_the_highest_filled_state_percent": {"O 2p": 99, "the rest": 1}, "shares_of_the_lowest_empty_state_percent": {"Nb 4d": 90, "O 2p": 8, "Ba 5d": 1, "the rest": 1}}, "structure": {"cell": {"a": 6.13, "b": 10.47, "c": 3.897}, "sites": [["Ba", "2a", 0, 0, 0], ["Nb", "4h", 0.0447, 0.3483, 0.5], ["O", "4g", 0.0925, 0.3483, 0], ["O", "4h", 0.1136, 0.8048, 0.5], ["O", "4h", 0.1955, 0.5397, 0.5]], "relaxed_in": "r²SCAN", "starting_structure": "a measured one from the Crystallography Open Database"}, "ground_state": {"method": "r²SCAN", "program": "our DFT code", "energy_above_hull_meV_per_atom": 0, "magnetic_order": "none"}, "notes_on_the_results": {"notes": ["The highest energy at which Ba 5p holds most of the states is −10.08 eV, and the next band begins 4.85 eV above that.", "The remaining notes are on the crystal's structure and ground state.", "The crystal's relaxation began in space group P2_1/c with 18 atoms in the primitive cell, and ended within 0.03 Å of the higher symmetry of space group Pbam."]}, "run_times": {"this_property": ["Our DFT code, r²SCAN single point with density of states, 2 runs (18 atoms, 84 k-points, 756-point k-mesh for the density of states): 39 to 42 s each on 16 vCPUs (Intel Xeon).", "Of these, the runs added for the analysis of the shells used 11 vCPU-minutes.", "Of these, the runs added for the analysis of the band edges used 10 vCPU-minutes."]}}